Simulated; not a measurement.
{"formula": "BiMoO4Cl", "space_group": "C2/m", "property": "refractive index and optical absorption", "method": {"name": "r²SCAN with spin–orbit coupling, by independent particles, with the shift that would give HSE06's gap without the coupling, and without excitons, local fields or phonons", "program": "dft", "known_error": "In our tests it missed 15 measured gaps of compounds of Tl, Pb or Bi by 0.4 eV on average, mostly too low, and eight refractive indices were 4% too high."}, "notes": ["Each transition is smeared by 0.1 eV, which limits how well an onset is placed.", "The onsets share the error of HSE06's gap. In our tests on 35 oxides of early transition metals to which it gave over 4 eV, HSE06's gap was always wider than the measured one, mostly an edge of absorption, by 1.0 eV on average.", "The remaining notes are on the crystal's structure and ground state.", "With spin–orbit coupling a gap in r²SCAN is usually too narrow, so it needn't be nearer the real one than the gap without."], "values": {"refractive_index_at_long_wavelengths": 2.13, "electronic_permittivity": 4.52, "refractive_index_at_589_nm": 2.21, "refractive_index_at_589_nm_by_polarisation": {"along b": 2.13, "along c": 2.2, "perpendicular to the bc plane": 2.29}, "birefringence_at_long_wavelengths": 0.144, "birefringence_at_589_nm": 0.165, "abbe_number": 19, "onset_of_direct_absorption_at_1_per_μm_eV": 4.04, "onset_above_band_gap_eV": 0.16, "onset_of_direct_absorption_at_10_per_μm_eV": 4.24, "direct_absorption_at_589_nm_per_μm": 0, "efficiency_of_an_ideal_solar_cell_0.5_μm_thick_by_direct_absorption_percent": 0.0}, "structure": {"cell": {"a": 10.488, "b": 7.433, "c": 7.096, "beta": 107.79}, "sites": [["Bi", "4i", 0.2163, 0, 0.1395], ["Mo", "4i", 0.3632, 0, 0.7303], ["O", "4i", 0.3026, 0, 0.469], ["O", "4i", 0.4624, 0, 0.1952], ["O", "8j", 0.1988, 0.3104, 0.1722], ["Cl", "4i", 0.0049, 0, 0.7581]], "relaxed_in": "r²SCAN", "starting_structure": "a calculated one from the Alexandria database"}, "ground_state": {"method": "r²SCAN", "program": "dft", "energy_above_hull_meV_per_atom": 8, "magnetic_order": "none"}, "notes_on_the_results": {"notes": ["Every transition is moved up by 0.77 eV, which without the coupling would make the least direct gap 4.36 eV, as in HSE06. The coupling narrows r²SCAN's least direct gap by 0.44 eV, to 3.15 eV, which the shift makes 3.92 eV. It narrows r²SCAN's band gap by 0.45 eV, and the same change turns the 4.33 eV in HSE06 into 3.88 eV.", "The polarisations' onsets lie close together: their spread, from where one reaches 1 per μm to where all do, is 0.06 eV.", "Up to 11 eV, the mean ε₂, smoothed by 0.1 eV, has a peak of 6.7 at 6.6 eV.", "Without the coupling, by the same functional and shift, absorption would reach 1 per μm at 4.48 eV, which is 0.15 eV above its band gap of 4.33 eV; the spread between polarisations would be 0.14 eV; the index at 589 nm would be 2.16; the Abbe number would be 21.9; a film's efficiency would be 0.0%.", "The remaining notes are on the crystal's structure and ground state.", "Without spin–orbit coupling, a wide gap in r²SCAN of an oxide of Bi is typically within about 10% of the measured edge of absorption."]}, "run_times": {"this_property": ["r²SCAN single point (14 atoms, 45 k-points): 11 s on 4 vCPUs (Intel Xeon).", "HSE06 single point with band energies (14 atoms, 3×3×3 k-mesh, bands at 5 k-points): 24 s on 16 vCPUs (Intel Xeon).", "r²SCAN+SOC single point with band energies (14 atoms, 45 k-points, with a search for the band edges over many further k-points): 17 s on 16 vCPUs (Intel Xeon).", "r²SCAN+SOC single point with independent-particle optics (14 atoms, 48 k-points, 1,296-point k-mesh for the optics, 244 bands): 15 min on 16 vCPUs (Intel Xeon).", "r²SCAN single point with independent-particle optics (14 atoms, 48 k-points, 1,296-point k-mesh for the optics, 122 bands): 42 s on 16 vCPUs (AMD EPYC).", "r²SCAN single point with independent-particle optics (14 atoms, 75 k-points, 122 bands, k·p interpolation between the k-points): 1.9 min on 4 vCPUs (Intel Xeon).", "Together these used 4.6 vCPU-hours."]}}